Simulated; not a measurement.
{"formula": "Mg2ZnN2", "space_group": "C2/m", "property": "relaxed structure and formation energy", "method": {"name": "r²SCAN", "program": "dft", "known_error": "On compounds other than oxides and halides in our tests, it missed measured formation enthalpies by 0.06 eV per atom and volumes by 1.6% on average. Its competing phases and elements may have used any of our builds. Put on one zero, their energies agreed within 0.13 meV per atom in nine of ten, but about one magnetic run in fifty ended in another state."}, "notes": ["A learned potential took the relaxation's first steps, and DFT finished it. No distortion of lower symmetry was looked for, except any that an order of spins or orbitals brings, so the crystal may be unstable against one.", "The hull is built from a list of measured and predicted phases of these elements, in the same method. Most of those were relaxed by a learned potential and then loosely by DFT, which in a few left the potential's cell as it was.", "A label such as Mg1 counts that element's sites, in the structure's order.", "The formation energy is relative to hcp Mg, hcp Zn and N₂ molecules."], "structure": {"cell": {"a": 11.135, "b": 3.872, "c": 7.379, "beta": 123.53}, "sites": [["Mg", "4i", 0.0535, 0, 0.2299], ["Mg", "4i", 0.3368, 0, 0.999], ["Zn", "4i", 0.3595, 0, 0.3826], ["N", "4i", 0.18, 0, 0.0995], ["N", "4i", 0.476, 0, 0.6911]], "relaxed_in": "r²SCAN", "before_relaxation": {"source": "a calculated one from the Alexandria database", "space_group": "C2/m", "cell": {"a": 11.282, "b": 3.9, "c": 7.457, "beta": 123.34}, "sites": [["Mg", "4i", 0.0547, 0, 0.2308], ["Mg", "4i", 0.3372, 0, 0.999], ["Zn", "4i", 0.3602, 0, 0.3831], ["N", "4i", 0.1806, 0, 0.1008], ["N", "4i", 0.476, 0, 0.6923]]}}, "values": {"formation_energy_eV_per_atom": -0.606, "energy_above_hull_meV_per_atom": 67, "cohesive_energy_eV_per_atom": 3.5, "band_gap_eV": 1.06, "gap_is_direct": false, "least_direct_gap_eV": 1.07, "density_g_per_cm3": 3.56, "volume_Å3_per_atom": 13.26, "magnetic_order": "none", "dimensions_of_bonding": 3, "is_polar": false, "nearest_neighbours_Å": {"Zn–N": 1.9, "Mg–N": 2.04}, "neighbours": {"Mg1": "4 N (3 at 2.10 and 1 at 2.38 Å) [MgN₄, with angles of 92, 99, 112 and 135°]", "Mg2": "4 N (2 at 2.04, 1 at 2.08 and 1 at 2.24 Å) [MgN₄, with angles of 97, 101, 103 and 143°]", "Zn": "3 N (1 at 1.90, 1 at 1.94 and 1 at 2.18 Å, the nearest two 155° apart) and 1 Zn at 2.61 Å [ZnN₃, flat, with angles of 101, 104 and 155°]", "N1": "1 Zn at 1.94 Å and 5 Mg at 2.04 to 2.38 Å", "N2": "2 Zn at 1.90 and 2.18 Å and 3 Mg (1 at 2.08 and 2 at 2.10 Å)"}, "shortest_distances_of_other_pairs_Å": {"Mg–Zn": 2.7, "Mg–Mg": 2.74}, "lowest_mixture_of_other_formulas": [{"formula": "Mg5Zn4N6", "space_group": "Cm", "share_of_atoms": 0.75, "formation_energy_eV_per_atom": -0.567, "structure_is_from": "our own calculations"}, {"formula": "Mg3N2", "space_group": "Ia-3", "share_of_atoms": 0.25, "formation_energy_eV_per_atom": -0.922, "structure_is_from": "the Materials Project"}], "energy_above_that_mixture_meV_per_atom": 50}, "notes_on_the_results": {"notes": ["Through its 4 N, Mg1 shares edges with 3 Mg, and corners with 6 Mg (Mg–N–Mg 102 to 174°) and 6 Zn. Through its 4 N, Mg2 shares edges with 4 Mg and 1 Zn, and corners with 6 Mg (Mg–N–Mg 102 to 174°) and 3 Zn. Through its 3 N, Zn shares edges with 1 Mg and 1 Zn, and corners with 9 Mg.", "The crystal lies 67 meV per atom above another structure of this formula, one from our own calculations in space group I4/mmm. That structure has a formation energy of −0.673 eV per atom and 15.9 Å³ per atom, and is listed with 5 atoms in its primitive cell. On its own mesh of k-points, that structure's gap is 1.8 eV in r²SCAN.", "No moments survive from a start with parallel spins.", "The band gap is indirect, from a point near k = (0.27, 0.35, −0.39) to Γ. The least direct gap lies at Γ. Here k is in the reciprocal axes of the conventional cell.", "At its size, the gap in r²SCAN is typically 20 to 40% too narrow, by our tests, and can be under half the real one."]}, "run_times": {"relaxation_and_ground_state": ["The learned potential PET-MAD, first guess at the structure, which DFT may not use (10 atoms): 11 s on 4 vCPUs (Intel Xeon).", "r²SCAN single point, 2 runs (10 atoms): 10 s (72 k-points, spin-polarised) and 17 s (288 k-points) on 4 vCPUs (AMD EPYC).", "r²SCAN relaxation (10 atoms, 72 k-points, 5 steps): 12 s on 4 vCPUs (AMD EPYC).", "r²SCAN single point with band energies, 3 runs (10 atoms, 72 k-points): from 8 s (bands at 42 k-points) to 14 s (bands at 150 k-points) on 4 vCPUs (AMD EPYC), summing to 31 s.", "Together these used 5.4 vCPU-minutes."]}}